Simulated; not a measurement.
{"formula": "Na2TlAg3Br6", "space_group": "C2/m", "property": "refractive index and optical absorption", "method": {"name": "r²SCAN+rVV10 by independent particles, moved to HSE06's gap, without excitons, local fields, phonons or spin–orbit coupling", "program": "dft", "known_error": "In our tests on 54 crystals with direct gaps over 1.2 eV, it missed the refractive index measured below the gap by 3% on average, while Abbe numbers were about a quarter too high, and absorption near the edge was often only half the measured."}, "notes": ["If p, d or f levels of Tl form a band edge, spin–orbit coupling mixes them, which can brighten a weak or forbidden transition, though not one that parity forbids, and can shrink the spread between polarisations.", "The onsets share the error of HSE06's gap. In our tests on 80 compounds of Cu or Ag, HSE06 missed the measured gap by 0.35 eV on average, and was usually too narrow.", "In our tests on five halides of Tl or Pb, HSE06's gap with the coupling was 0.4 to 1.0 eV narrower than the measured one.", "Coordinates of k are in the reciprocal axes of the conventional cell.", "The remaining notes are on the crystal's structure and ground state.", "r²SCAN+rVV10 puts Cu's and Ag's filled d levels too high, so such a compound's gap is typically 1 to 2 eV too narrow, and can close."], "caution": "Some of these results are doubtful; see the notes after them.", "values": {"refractive_index_at_long_wavelengths": 2.07, "electronic_permittivity": 4.3, "refractive_index_at_589_nm": 2.15, "refractive_index_at_589_nm_by_polarisation": {"along b": 2.14, "at 34° from a": 2.15, "at 46° from c": 2.18}, "birefringence_at_long_wavelengths": 0.032, "birefringence_at_589_nm": 0.04, "abbe_number": 18, "onset_of_direct_absorption_at_1_per_μm_eV": 3.71, "onset_above_band_gap_eV": 0.65, "onset_of_direct_absorption_at_10_per_μm_eV": 4.13, "direct_absorption_at_589_nm_per_μm": 0, "efficiency_of_an_ideal_solar_cell_0.5_μm_thick_by_direct_absorption_percent": 0.4}, "structure": {"cell": {"a": 18.143, "b": 4.196, "c": 8.48, "beta": 102.5}, "sites": [["Na", "4i", 0.3314, 0, 0.662], ["Tl", "2a", 0, 0, 0], ["Ag", "2c", 0, 0, 0.5], ["Ag", "4i", 0.3362, 0, 0.1696], ["Br", "4i", 0.1657, 0, 0.5855], ["Br", "4i", 0.1785, 0, 0.0879], ["Br", "4i", 0.4961, 0, 0.278]], "relaxed_in": "r²SCAN+rVV10", "starting_structure": "a calculated one from the Alexandria database"}, "ground_state": {"method": "r²SCAN+rVV10", "program": "dft", "energy_above_hull_meV_per_atom": 38, "magnetic_order": "none"}, "notes_on_the_results": {"notes": ["Every transition is moved up by 0.61 eV, which makes the least direct gap 3.70 eV, as in HSE06. The band gap in HSE06 is 3.06 eV, and without phonons nothing is absorbed between the two.", "The transition across r²SCAN+rVV10's least direct gap, at a point near k = (0.9, 0.1, −0.48), is weak: its Kane energy 2|p|²/m is 0.97 eV, as a mean over polarisations. The first transition at that point whose mean Kane energy is 1 eV or more lies 0.41 eV higher.", "Some polarisation reaches 1 per μm at 3.70 eV, and at 3.92 eV all of them do, a spread of 0.21 eV. The first polarisation lies at 26° from c and the last along b, 90° apart.", "Up to 11 eV, the mean ε₂, smoothed by 0.1 eV, has peaks of 4.8 at 5.8 eV, 5.3 at 7.1 eV and 4.8 at 9.9 eV.", "Sunlight (AM1.5G) offers 1.5 mA/cm² above the band gap of 3.06 eV, of which a film 500 nm thick on a mirror, with no reflection at its front, absorbs 0.2 by direct transitions. With only the radiative loss of a perfect absorber with that gap, a film's efficiency would be 0.4%. With so indirect a gap a real film also absorbs with a phonon's help, as silicon does, and could be far more efficient.", "Spin–orbit coupling, which is left out, narrows the least direct gap by 0.15 eV, and may move the onsets by as much."]}, "run_times": {"this_property": ["HSE06 single point with band energies (12 atoms, 36 k-points, bands at 6 k-points): 36 s on 16 vCPUs (Intel Xeon).", "r²SCAN+rVV10 single point with independent-particle optics (12 atoms, 60 k-points, 30-point k-mesh for the optics, 122 bands, k·p interpolation between the k-points): 82 s on 4 vCPUs (Intel Xeon).", "r²SCAN+rVV10 single point with independent-particle optics (12 atoms, 60 k-points, 1 k-point for the optics, 25 empty bands): 55 s on 4 vCPUs (Intel Xeon).", "Together these used 19 vCPU-minutes."]}}